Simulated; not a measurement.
{"material": "Os(0001) on TaN-ended TaN(10−11) (tungsten carbide structure)", "family": "metal films on conducting carbides and nitrides", "design": {"metal": "Os(0001)", "substrate": "theta-TaN(10-11):TaN"}, "interface": "Os(0001) on TaN-ended TaN(10−11) (tungsten carbide structure)", "metal_structure": "hcp", "model": "A clean film on a clean face, at 0 K. It is strained to a common cell with at least six of its atoms to a layer, and never to a smaller one or a multiple of that, even where the two lattices match, so it usually meets the face at many different sites. The work of adhesion is the work to part them, or twice the metal's surface energy if that is less. The contact angle follows from it by the Young–Dupré equation.", "method": "r²SCAN+rVV10 with PAW at 450 eV, in the DFT code. The learned potential PET-MAD searched for the face's reconstruction and the film's placing, and DFT relaxed the lowest that it found, with the ceramic's lower half held and the film's outer layers rigid. There is no dipole correction. Each material's crystal and surface energy, and an insulator's band edges, were calculated once beforehand, and aren't among this design's timed runs.", "check_against_measurements": {"summary": "The work of adhesion was compared with published wetting, mostly read at second hand (Samsonov 1980, Xiao 1996, Nicholas 1998, Frage 2002, and others). Nearly all is of liquid drops, whose works were divided by 0.78, the median ratio of the liquids' measured tensions to the calculated surface energies. Only six pairs on these crystals were scored, too few for a verdict. Changes between Ag, Cu, Co and Ni on TiN were 0.89 J/m² off, against 1.68 for predicting none. The one change of substrate was 2.7 J/m² off, against a single doubtful angle for Co on ZrN, so the least change is supported only for a change of metal. On TiN and TiC, Ag, Cu, Co and Sn came out 0.5 to 1.2 J/m² too high. Pairs that reacted in the laboratory or were disputed were left out, though some are allowed here, such as Co on TiC. The angle was not scored, and the height is unchecked. Those six are all on the rock salt structure. Two that were found later, Cu on Mo₂C and Ag on Ti₂SnC, were missed by 0.1 and 0.2 J/m². The second was calculated to wet fully, so its value is just twice silver's surface energy. The other structures are unchecked, as are films of Sb, Bi and compounds.", "properties": {"work of adhesion": {"bar": "missed, with an error in a change of 1.30 J/m² where at most 0.45 was allowed, on 4 independent changes where 8 were needed", "least_change_taken_as_resolved": "1.5 J/m²"}}}, "warnings": ["This face's ending names its highest atoms, or an ionic crystal's highest cation, which needn't make up its whole outer plane."], "work_of_adhesion_J_per_m2": 3.98, "work_to_part_J_per_m2": 3.98, "work_to_part_before_sides_relax_J_per_m2": 4.57, "work_to_part_by_PET_MAD_J_per_m2": 3.21, "given_back_as_sides_relax_J_per_m2": {"film": 0.42, "ceramic": 0.17}, "contact_angle_degrees": 85, "metal_surface_energy_J_per_m2": 3.64, "ceramic_surface_energy_mean_of_both_faces_J_per_m2": 3.71, "first_layer_above_highest_ceramic_atom_angstrom": 2.13, "first_layer_to_nearest_ceramic_atom": {"Os–N": {"least_angstrom": 2.13, "mean_angstrom": 2.53, "film_atoms": 14, "film_atoms_near_the_least": 8, "near_means_within_angstrom": 0.35}, "Os–Ta": {"least_angstrom": 2.54, "mean_angstrom": 2.74, "film_atoms": 14, "film_atoms_near_the_least": 13, "near_means_within_angstrom": 0.35}}, "in_the_top_angstrom_of_a_cell_of_the_bare_face": "1 N and 1 Ta", "area_angstrom2": 90.0, "film_principal_strains": [0.0221, -0.0262], "angle_as_laid_between_film_shortest_in_plane_bond_and_face_shortest_repeat_degrees": 23.6, "k_mesh": [3, 3, 1], "crystals": ["TaN is indexed in P-6m2, with a = 2.930 Å, c = 2.880 Å, as DFT relaxed it. It started from the Crystallography Open Database's entry 1538016, which PET-MAD relaxed first."], "structure_relaxed_by_PET_MAD": {"cell_angstrom": [[5.083, 8.212, 0.0], [-9.261, 2.737, 0.0], [0.0, 0.0, 27.482]], "elements": ["N", "N", "N", "N", "N", "N", "N", "N", "Ta", "Ta", "Ta", "Ta", "Ta", "Ta", "Ta", "Ta", "N", "N", "N", "N", "N", "N", "N", "N", "Ta", "Ta", "Ta", "Ta", "Ta", "Ta", "Ta", "Ta", "N", "N", "N", "N", "N", "N", "N", "N", "Ta", "Ta", "Ta", "Ta", "Ta", "Ta", "Ta", "Ta", "N", "N", "N", "N", "N", "N", "N", "N", "Ta", "Ta", "Ta", "Ta", "Ta", "Ta", "Ta", "Ta", "N", "N", "N", "N", "N", "N", "N", "N", "Ta", "Ta", "Ta", "Ta", "Ta", "Ta", "Ta", "Ta", "Os", "Os", "Os", "Os", "Os", "Os", "Os", "Os", "Os", "Os", "Os", "Os", "Os", "Os", "Os", "Os", "Os", "Os", "Os", "Os", "Os", "Os", "Os", "Os", "Os", "Os", "Os", "Os", "Os", "Os", "Os", "Os", "Os", "Os", "Os", "Os", "Os", "Os", "Os", "Os", "Os", "Os", "Os", "Os", "Os", "Os", "Os", "Os", "Os", "Os", "Os", "Os", "Os", "Os", "Os", "Os"], "positions_angstrom": [[-5.212, 5.81, 13.324], [-1.007, 5.851, 13.281], [-8.283, 3.187, 13.288], [-4.094, 3.091, 13.278], [-0.098, 3.17, 13.296], [-2.115, 8.545, 13.307], [1.917, 8.604, 13.314], [3.003, 5.912, 13.301], [-3.035, 6.662, 13.163], [1.067, 6.695, 13.106], [-6.124, 3.9, 13.126], [-2.031, 3.966, 13.147], [2.105, 3.924, 13.145], [-0.025, 9.424, 13.15], [-0.96, 1.241, 13.14], [-4.131, 9.393, 13.166], [-4.104, 7.831, 11.51], [0.006, 7.851, 11.486], [-7.168, 5.104, 11.495], [-3.041, 5.118, 11.506], [1.073, 5.107, 11.494], [-6.119, 2.368, 11.495], [-2.011, 2.374, 11.493], [4.118, 7.858, 11.515], [-5.09, 5.887, 11.202], [-0.97, 5.901, 11.185], [-8.154, 3.162, 11.19], [-4.033, 3.16, 11.184], [0.057, 3.172, 11.191], [-2.038, 8.627, 11.198], [2.067, 8.645, 11.2], [3.134, 5.903, 11.187], [-6.095, 7.079, 9.596], [-1.995, 7.083, 9.592], [0.098, 1.607, 9.595], [-5.054, 4.342, 9.593], [-0.943, 4.342, 9.591], [-3.038, 9.814, 9.594], [-4.008, 1.606, 9.594], [2.122, 7.086, 9.596], [-4.038, 7.867, 9.279], [0.07, 7.867, 9.279], [-7.102, 5.13, 9.279], [-2.993, 5.13, 9.279], [1.115, 5.13, 9.279], [-6.057, 2.392, 9.279], [-1.948, 2.392, 9.279], [4.179, 7.867, 9.279], [-3.987, 6.318, 7.664], [0.121, 6.318, 7.664], [-7.051, 3.58, 7.664], [-2.942, 3.58, 7.664], [1.166, 3.58, 7.664], [-0.923, 9.055, 7.664], [-1.898, 0.843, 7.664], [-5.032, 9.055, 7.664], [-6.052, 7.097, 7.373], [-1.943, 7.097, 7.373], [0.146, 1.623, 7.373], [-5.007, 4.36, 7.373], [-0.899, 4.36, 7.373], [-2.988, 9.835, 7.373], [-3.962, 1.623, 7.373], [2.165, 7.097, 7.373], [-5.966, 5.562, 5.837], [-1.858, 5.562, 5.837], [-9.03, 2.825, 5.837], [-4.921, 2.825, 5.837], [-0.813, 2.825, 5.837], [-2.902, 8.299, 5.837], [1.206, 8.299, 5.837], [2.251, 5.562, 5.837], [-3.967, 6.325, 5.5], [0.141, 6.325, 5.5], [-7.031, 3.588, 5.5], [-2.922, 3.588, 5.5], [1.186, 3.588, 5.5], [-0.903, 9.062, 5.5], [-1.878, 0.85, 5.5], [-5.012, 9.062, 5.5], [-0.97, 10.52, 15.537], [-0.225, 13.114, 15.527], [0.691, 15.597, 15.515], [1.087, 8.493, 15.386], [1.624, 11.104, 15.363], [2.482, 13.616, 15.554], [-1.82, 8.033, 15.431], [3.621, 9.08, 15.626], [4.529, 11.591, 15.426], [5.093, 14.148, 15.411], [-3.754, 9.943, 15.665], [6.427, 9.631, 15.175], [7.073, 12.227, 15.68], [2.917, 6.467, 15.428], [-0.56, 8.953, 17.618], [0.191, 11.535, 17.61], [1.0, 14.055, 17.682], [1.312, 6.986, 17.57], [2.063, 9.576, 17.638], [2.914, 12.061, 17.621], [3.686, 14.67, 17.624], [3.98, 7.582, 17.692], [4.857, 10.137, 17.649], [5.533, 12.699, 17.654], [-3.299, 8.377, 17.644], [-2.493, 10.954, 17.682], [-1.732, 13.436, 17.668], [8.35, 13.278, 17.672], [-0.987, 10.474, 19.826], [-0.196, 13.016, 19.826], [0.595, 15.558, 19.826], [0.933, 8.519, 19.826], [1.724, 11.061, 19.826], [2.515, 13.602, 19.826], [-1.777, 7.932, 19.826], [3.644, 9.106, 19.826], [4.435, 11.647, 19.826], [5.225, 14.189, 19.826], [-3.697, 9.888, 19.826], [6.355, 9.692, 19.826], [7.145, 12.234, 19.826], [2.853, 6.564, 19.826], [-0.61, 8.975, 21.982], [0.18, 11.517, 21.982], [0.971, 14.059, 21.982], [1.31, 7.02, 21.982], [2.1, 9.562, 21.982], [2.891, 12.104, 21.982], [3.682, 14.645, 21.982], [4.02, 7.607, 21.982], [4.811, 10.148, 21.982], [5.602, 12.69, 21.982], [-3.321, 8.389, 21.982], [-2.53, 10.93, 21.982], [-1.74, 13.472, 21.982], [8.312, 13.277, 21.982]]}, "structure_relaxed_by_DFT": {"cell_angstrom": [[5.083, 8.212, 0.0], [-9.261, 2.737, 0.0], [0.0, 0.0, 27.482]], "elements": ["N", "N", "N", "N", "N", "N", "N", "N", "Ta", "Ta", "Ta", "Ta", "Ta", "Ta", "Ta", "Ta", "N", "N", "N", "N", "N", "N", "N", "N", "Ta", "Ta", "Ta", "Ta", "Ta", "Ta", "Ta", "Ta", "N", "N", "N", "N", "N", "N", "N", "N", "Ta", "Ta", "Ta", "Ta", "Ta", "Ta", "Ta", "Ta", "N", "N", "N", "N", "N", "N", "N", "N", "Ta", "Ta", "Ta", "Ta", "Ta", "Ta", "Ta", "Ta", "N", "N", "N", "N", "N", "N", "N", "N", "Ta", "Ta", "Ta", "Ta", "Ta", "Ta", "Ta", "Ta", "Os", "Os", "Os", "Os", "Os", "Os", "Os", "Os", "Os", "Os", "Os", "Os", "Os", "Os", "Os", "Os", "Os", "Os", "Os", "Os", "Os", "Os", "Os", "Os", "Os", "Os", "Os", "Os", "Os", "Os", "Os", "Os", "Os", "Os", "Os", "Os", "Os", "Os", "Os", "Os", "Os", "Os", "Os", "Os", "Os", "Os", "Os", "Os", "Os", "Os", "Os", "Os", "Os", "Os", "Os", "Os"], "positions_angstrom": [[-5.242, 5.774, 13.329], [-0.998, 5.866, 13.28], [-8.321, 3.172, 13.29], [-4.106, 3.087, 13.279], [-0.106, 3.149, 13.283], [-2.145, 8.539, 13.296], [1.876, 8.587, 13.326], [2.973, 5.884, 13.283], [-3.018, 6.663, 13.139], [1.079, 6.696, 13.096], [-6.121, 3.879, 13.114], [-2.01, 3.986, 13.132], [2.121, 3.899, 13.097], [-0.026, 9.445, 13.123], [-0.952, 1.249, 13.118], [-4.123, 9.357, 13.147], [-4.094, 7.823, 11.512], [0.013, 7.851, 11.49], [-7.162, 5.092, 11.497], [-3.028, 5.114, 11.513], [1.084, 5.106, 11.498], [-6.114, 2.366, 11.494], [-2.0, 2.38, 11.508], [4.125, 7.856, 11.533], [-5.082, 5.879, 11.198], [-0.957, 5.905, 11.173], [-8.155, 3.151, 11.185], [-4.027, 3.162, 11.179], [0.062, 3.172, 11.181], [-2.032, 8.625, 11.187], [2.073, 8.648, 11.195], [3.136, 5.901, 11.179], [-6.09, 7.076, 9.595], [-1.987, 7.084, 9.589], [0.105, 1.606, 9.596], [-5.051, 4.344, 9.591], [-0.94, 4.346, 9.588], [-3.034, 9.814, 9.593], [-4.002, 1.608, 9.593], [2.126, 7.088, 9.596], [-4.038, 7.867, 9.279], [0.07, 7.867, 9.279], [-7.102, 5.13, 9.279], [-2.993, 5.13, 9.279], [1.115, 5.13, 9.279], [-6.057, 2.392, 9.279], [-1.948, 2.392, 9.279], [4.179, 7.867, 9.279], [-3.987, 6.318, 7.664], [0.121, 6.318, 7.664], [-7.051, 3.58, 7.664], [-2.942, 3.58, 7.664], [1.166, 3.58, 7.664], [-0.923, 9.055, 7.664], [-1.898, 0.843, 7.664], [-5.032, 9.055, 7.664], [-6.052, 7.097, 7.373], [-1.943, 7.097, 7.373], [0.146, 1.623, 7.373], [-5.007, 4.36, 7.373], [-0.899, 4.36, 7.373], [-2.988, 9.835, 7.373], [-3.962, 1.623, 7.373], [2.165, 7.097, 7.373], [-5.966, 5.562, 5.837], [-1.858, 5.562, 5.837], [-9.03, 2.825, 5.837], [-4.921, 2.825, 5.837], [-0.813, 2.825, 5.837], [-2.902, 8.299, 5.837], [1.206, 8.299, 5.837], [2.251, 5.562, 5.837], [-3.967, 6.325, 5.5], [0.141, 6.325, 5.5], [-7.031, 3.588, 5.5], [-2.922, 3.588, 5.5], [1.186, 3.588, 5.5], [-0.903, 9.062, 5.5], [-1.878, 0.85, 5.5], [-5.012, 9.062, 5.5], [-0.997, 10.525, 15.532], [-0.277, 13.128, 15.496], [0.666, 15.598, 15.495], [1.049, 8.49, 15.362], [1.609, 11.1, 15.351], [2.427, 13.613, 15.544], [-1.872, 8.03, 15.413], [3.575, 9.089, 15.588], [4.506, 11.589, 15.423], [5.065, 14.151, 15.397], [-3.787, 9.947, 15.639], [6.402, 9.623, 15.15], [7.035, 12.25, 15.63], [2.901, 6.472, 15.417], [-0.608, 8.967, 17.594], [0.146, 11.528, 17.602], [0.956, 14.06, 17.651], [1.258, 7.001, 17.575], [2.037, 9.569, 17.616], [2.863, 12.085, 17.612], [3.642, 14.661, 17.6], [3.961, 7.601, 17.665], [4.781, 10.138, 17.637], [5.527, 12.69, 17.631], [-3.345, 8.388, 17.612], [-2.536, 10.952, 17.67], [-1.791, 13.454, 17.631], [8.292, 13.27, 17.648], [-1.032, 10.482, 19.763], [-0.241, 13.024, 19.763], [0.549, 15.565, 19.763], [0.888, 8.527, 19.763], [1.679, 11.068, 19.763], [2.469, 13.61, 19.763], [-1.823, 7.94, 19.763], [3.599, 9.113, 19.763], [4.389, 11.655, 19.763], [5.18, 14.197, 19.763], [-3.743, 9.895, 19.763], [6.309, 9.7, 19.763], [7.1, 12.241, 19.763], [2.808, 6.571, 19.763], [-0.656, 8.983, 21.919], [0.135, 11.524, 21.919], [0.926, 14.066, 21.919], [1.264, 7.028, 21.919], [2.055, 9.569, 21.919], [2.846, 12.111, 21.919], [3.636, 14.653, 21.919], [3.975, 7.614, 21.919], [4.766, 10.156, 21.919], [5.556, 12.698, 21.919], [-3.366, 8.396, 21.919], [-2.576, 10.938, 21.919], [-1.785, 13.48, 21.919], [8.267, 13.284, 21.919]]}, "run_times": ["search of a film's placings with PET-MAD (136 atoms): 135 s on 16 vCPUs (AMD EPYC).", "r²SCAN+rVV10 relaxation of a slab, 5 runs (56 to 136 atoms): 36 to 1,070 s each on 16 vCPUs (AMD EPYC, Intel Xeon)."]}